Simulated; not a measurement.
{"formula": "CaMgB12", "space_group": "P4/mmm", "property": "orbital make-up of the electronic states", "method": {"name": "r²SCAN, with Löwdin's projections of the states", "program": "our DFT code", "known_error": "In our tests on 61 crystals, our DFT code and VASP agreed within 0.05 eV on a centre and 1 point on a share nine times in ten, but another choice of orbitals often changes a share by 10 to 60% of itself, and typically moves a centre by 0.1 eV, or by 0.3 for an early metal's d and 0.7 for a metal's p."}, "notes": ["Our DFT code projects the states on free atoms' orbitals, made orthogonal by Löwdin's method, and our own script averages over energy, so counts and shares are approximate.", "A shell's centre is the mean energy of the middle 80% of its filled states, over all its element's atoms, and its marks are the means around their 10% and 90% points. Its count includes its share of the bonds, so a formally empty shell has one too.", "Energies are from the valence-band top, and states are counted down to −17 eV. A shell may have gaps between its marks, so its centre is a mean and needn't be a level. Weight in a distant band can pull a mark far out, and the centre too.", "The shares of the highest filled and the lowest empty state are means over any states that are degenerate with them. Those within 0.3 eV can differ, since a flatter band nearby can outweigh that state.", "The rest of the states lies in shells that aren't named, such as most elements' outer s, or in no orbital, as between the atoms. Most metals' empty p shells aren't projected on, so their neighbours' counts and shares take in part of that weight.", "The empty d shell of Ca is projected on for the shares, and not for the counts.", "The d shell of Ca is wide enough to take in part of the neighbours' states, so its weight in the filled states can be too high."], "caution": "The crystal's structure or ground state is in some doubt; see the notes after the results.", "values": {"filled_shells": {"B 2p": {"electrons_per_atom": 2.6, "centre_eV": -4.77, "lower_mark_eV": -11.0, "upper_mark_eV": -1.6}}, "shares_within_0.3_eV_of_the_valence_band_top_percent": {"B 2p": 97, "Ca 3d": 1, "the rest": 1}, "shares_within_0.3_eV_of_the_conduction_band_bottom_percent": {"B 2p": 64, "Ca 3d": 32, "the rest": 4}, "shares_of_the_highest_filled_state_percent": {"B 2p": 99, "the rest": 1}, "shares_of_the_lowest_empty_state_percent": {"B 2p": 64, "Ca 3d": 32, "the rest": 4}}, "structure": {"cell": {"a": 4.118, "c": 8.231}, "sites": [["Ca", "1a", 0, 0, 0], ["Mg", "1b", 0, 0, 0.5], ["B", "2h", 0.5, 0.5, 0.1016], ["B", "2h", 0.5, 0.5, 0.4001], ["B", "8t", 0.2015, 0.5, 0.2517]], "relaxed_in": "r²SCAN", "starting_structure": "a calculated one from the Alexandria database"}, "ground_state": {"method": "r²SCAN", "program": "our DFT code", "energy_above_hull_meV_per_atom": 64, "magnetic_order": "none"}, "notes_on_the_results": {"notes": ["The remaining notes are on the crystal's structure and ground state.", "In r²SCAN, a gap as narrow as this crystal's is often half the real one, or less."]}, "run_times": {"this_property": ["Our DFT code, r²SCAN single point with density of states, 2 runs (14 atoms, 196 k-points, 1,372-point k-mesh for the density of states): 9 s each on 16 vCPUs (AMD EPYC).", "Of these, the runs added for the analysis of the shells (methods run: r²SCAN) used 2.4 vCPU-minutes.", "Of these, the runs added for the analysis of the band edges (methods run: r²SCAN) used 2.4 vCPU-minutes.", "A calculation may also rest on runs that weren't added for it."]}}